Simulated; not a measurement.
{"material": "amorphous Si₀.₉Ho₀.₁O₁.₉₅ on GaN", "family": "amorphous insulators on GaN and silicon carbide", "design": {"channel": "GaN", "host": "Si", "guest": "Ho", "share": 0.1, "nitrogen": 0}, "what": "one periodic stack of amorphous Si₀.₉Ho₀.₁O₁.₉₅ and GaN(0001), with two interfaces", "formula": "Ga120Ho4H18N120O87Si36", "method": "Quenched from the melt with the learned potential PET-MAD, and partly relaxed in r²SCAN (our DFT code) with the channel's inner planes held. The barriers use this stack's line-up, HSE06 edges for the channel, and dielectric-dependent PBE0 edges for the vibrating glass. The channel is two mirrored halves, whose backs are capped with hydrogen and face each other across a gap.", "check_against_measurements": {"summary": "Barriers for holes were compared with 18 photoemission values from three groups, mostly of simple oxides on GaN. A change of insulator within one group's values was 0.63 eV off, against 1.03 eV for predicting no change, but among the metal oxides alone it was hardly better than predicting no change. Barriers for electrons failed the same check (1.6 eV off, no better than no change), and oxynitrides, the interface's own dipole and the other properties are unchecked.", "properties": {"barrier for holes": {"bar": "missed, with an error in a change of 0.63 eV, where 0.5 was allowed and predicting no change gives 1.03", "least_change_taken_as_resolved": "0.65 eV"}}, "failed": {"barrier for electrons": "an error in a change of 1.63 eV, against a bar of 0.50 and 1.60 for predicting no change"}}, "known_limit": "Against 12 measured cases on GaN and SiC, ten of this method's conduction edges were within about 0.8 eV, as often high as low. MgO's was about 3 eV too low, and that of an oxide of Al and Ti 1.5 eV too high. So a change in the barrier for electrons between insulators was no better than predicting none. Where our DFT code holds a lanthanide's 4f shell in the core, it uses pslibrary's PAW files with an added f projector. That projector was set by agreement with VASP, so a repeat in VASP isn't wholly independent.", "caveats": ["The learned potential treated Ho as Y. DFT has Ho with its 4f shell in the core, so the edges leave out any 4f levels.", "By our own rule, a cell is partly crystallised if its cations' strongest Bragg peak is over half a perfect crystal's. Glassy ones have 0.15 to 0.4 of it, and some lie between.", "The hybrid's gaps of these glasses can miss those of real films by about 2 eV either way. Silica's is 9.9 eV against a measured 8.9 (Afanas'ev and Stesmans, 2000), and MgO's barriers on GaN are 2.3 eV for holes and 0.1 for electrons, against a measured 1.2 and 2.8 (Supardan and colleagues, 2019)."], "against_photoemission": "This very pair wasn't compared. In the check's SiO₂ on GaN, the barrier for holes is within 0.1 eV of the median of 2 series of measurements (whose values span 1.2 eV). This design may miss by another amount.", "quench_ps": 13.8, "partly_crystallised": false, "strongest_bragg_peak_of_the_cations": 0.208, "barriers_ev": {"electrons": 3.564, "holes": 1.981}, "r2scan_gap_at_one_k_point_ev": 2.407, "largest_force_left_ev_angstrom": 0.081, "structure_from_learned_potential": {"lattice_angstrom": [[9.567, 5.524, 0.0], [-9.567, 5.524, 0.0], [0.0, 0.0, 46.69]], "sites_fractional": [["Ga", 0.9982, 0.4969, 0.594], ["Ga", 0.1711, 0.8358, 0.5965], ["Ga", 0.0005, 0.0079, 0.6034], ["Ga", 0.1724, 0.3408, 0.6014], ["Ga", 0.3464, 0.6888, 0.6044], ["Ga", 0.3264, 0.1688, 0.5994], ["Ga", 0.5143, 0.5033, 0.6013], ["Ga", 0.6639, 0.8293, 0.6003], ["Ga", 0.5111, 0.021, 0.599], ["Ga", 0.6525, 0.3272, 0.6022], ["Ga", 0.8348, 0.67, 0.6055], ["Ga", 0.8343, 0.1693, 0.5991], ["N", 0.1683, 0.6662, 0.5877], ["N", 0.334, 0.0023, 0.5865], ["N", 0.1634, 0.1709, 0.5865], ["N", 0.3445, 0.5142, 0.5911], ["N", 0.506, 0.8479, 0.5872], ["N", 0.492, 0.33, 0.585], ["N", 0.6757, 0.6695, 0.5865], ["N", 0.8305, 0.9968, 0.5874], ["N", 0.6782, 0.1782, 0.5841], ["N", 0.8317, 0.5007, 0.5896], ["N", 0.0037, 0.8388, 0.5891], ["N", 0.0053, 0.3366, 0.5852], ["Ga", 0.1685, 0.6671, 0.5445], ["Ga", 0.3345, 0.0015, 0.5445], ["Ga", 0.1658, 0.1668, 0.5454], ["Ga", 0.3354, 0.502, 0.547], ["Ga", 0.5013, 0.8354, 0.5455], ["Ga", 0.4991, 0.3329, 0.5446], ["Ga", 0.6681, 0.6668, 0.5454], ["Ga", 0.8329, 0.999, 0.5457], ["Ga", 0.6684, 0.1684, 0.544], ["Ga", 0.8304, 0.4999, 0.5459], ["Ga", 0.9986, 0.8343, 0.5462], ["Ga", 0.0004, 0.3319, 0.544], ["N", 0.0, 0.5, 0.5316], ["N", 0.1667, 0.8333, 0.5316], ["N", 0.0, 0.0, 0.5316], ["N", 0.1667, 0.3333, 0.5316], ["N", 0.3333, 0.6667, 0.5316], ["N", 0.3333, 0.1667, 0.5316], ["N", 0.5, 0.5, 0.5316], ["N", 0.6667, 0.8333, 0.5316], ["N", 0.5, 0.0, 0.5316], ["N", 0.6667, 0.3333, 0.5316], ["N", 0.8333, 0.6667, 0.5316], ["N", 0.8333, 0.1667, 0.5316], ["Ga", 0.0, 0.5, 0.4897], ["Ga", 0.1667, 0.8333, 0.4897], ["Ga", 0.0, 0.0, 0.4897], ["Ga", 0.1667, 0.3333, 0.4897], ["Ga", 0.3333, 0.6667, 0.4897], ["Ga", 0.3333, 0.1667, 0.4897], ["Ga", 0.5, 0.5, 0.4897], ["Ga", 0.6667, 0.8333, 0.4897], ["Ga", 0.5, 0.0, 0.4897], ["Ga", 0.6667, 0.3333, 0.4897], ["Ga", 0.8333, 0.6667, 0.4897], ["Ga", 0.8333, 0.1667, 0.4897], ["N", 0.1667, 0.6667, 0.476], ["N", 0.3333, 1.0, 0.476], ["N", 0.1667, 0.1667, 0.476], ["N", 0.3333, 0.5, 0.476], ["N", 0.5, 0.8333, 0.476], ["N", 0.5, 0.3333, 0.476], ["N", 0.6667, 0.6667, 0.476], ["N", 0.8333, 1.0, 0.476], ["N", 0.6667, 0.1667, 0.476], ["N", 0.8333, 0.5, 0.476], ["N", 0.0, 0.8333, 0.476], ["N", 1.0, 0.3333, 0.476], ["Ga", 0.1667, 0.6667, 0.4341], ["Ga", 0.3333, 1.0, 0.4341], ["Ga", 0.1667, 0.1667, 0.4341], ["Ga", 0.3333, 0.5, 0.4341], ["Ga", 0.5, 0.8333, 0.4341], ["Ga", 0.5, 0.3333, 0.4341], ["Ga", 0.6667, 0.6667, 0.4341], ["Ga", 0.8333, 1.0, 0.4341], ["Ga", 0.6667, 0.1667, 0.4341], ["Ga", 0.8333, 0.5, 0.4341], ["Ga", 0.0, 0.8333, 0.4341], ["Ga", 1.0, 0.3333, 0.4341], ["N", 0.0, 0.5, 0.4203], ["N", 0.1667, 0.8333, 0.4203], ["N", 0.0, 0.0, 0.4203], ["N", 0.1667, 0.3333, 0.4203], ["N", 0.3333, 0.6667, 0.4203], ["N", 0.3333, 0.1667, 0.4203], ["N", 0.5, 0.5, 0.4203], ["N", 0.6667, 0.8333, 0.4203], ["N", 0.5, 0.0, 0.4203], ["N", 0.6667, 0.3333, 0.4203], ["N", 0.8333, 0.6667, 0.4203], ["N", 0.8333, 0.1667, 0.4203], ["Ga", 0.0, 0.5, 0.3784], ["Ga", 0.1667, 0.8333, 0.3784], ["Ga", 0.0, 0.0, 0.3784], ["Ga", 0.1667, 0.3333, 0.3784], ["Ga", 0.3333, 0.6667, 0.3784], ["Ga", 0.3333, 0.1667, 0.3784], ["Ga", 0.5, 0.5, 0.3784], ["Ga", 0.6667, 0.8333, 0.3784], ["Ga", 0.5, 0.0, 0.3784], ["Ga", 0.6667, 0.3333, 0.3784], ["Ga", 0.8333, 0.6667, 0.3784], ["Ga", 0.8333, 0.1667, 0.3784], ["N", 0.1667, 0.6667, 0.3647], ["N", 0.3333, 1.0, 0.3647], ["N", 0.1667, 0.1667, 0.3647], ["N", 0.3333, 0.5, 0.3647], ["N", 0.5, 0.8333, 0.3647], ["N", 0.5, 0.3333, 0.3647], ["N", 0.6667, 0.6667, 0.3647], ["N", 0.8333, 1.0, 0.3647], ["N", 0.6667, 0.1667, 0.3647], ["N", 0.8333, 0.5, 0.3647], ["N", 0.0, 0.8333, 0.3647], ["N", 1.0, 0.3333, 0.3647], ["H", 0.3333, 1.0, 0.3429], ["H", 0.1667, 0.1667, 0.3429], ["H", 0.3333, 0.5, 0.3429], ["H", 0.5, 0.8333, 0.3429], ["H", 0.6667, 0.6667, 0.3429], ["H", 0.6667, 0.1667, 0.3429], ["H", 0.8333, 0.5, 0.3429], ["H", 0.0, 0.8333, 0.3429], ["H", 1.0, 0.3333, 0.3429], ["Ga", 0.9944, 0.503, 0.0016], ["Ga", 0.1659, 0.8279, 0.0023], ["Ga", 0.0047, 0.0113, 0.9978], ["Ga", 0.1725, 0.336, 0.0019], ["Ga", 0.3406, 0.6685, 0.0014], ["Ga", 0.3297, 0.1548, 0.9996], ["Ga", 0.5013, 0.4966, 0.0021], ["Ga", 0.6686, 0.8363, 0.9978], ["Ga", 0.5008, 0.9979, 0.0035], ["Ga", 0.6621, 0.3313, 0.0003], ["Ga", 0.8347, 0.6684, 0.997], ["Ga", 0.8293, 0.1638, 0.9994], ["N", 0.1697, 0.6634, 0.0144], ["N", 0.3297, 0.9938, 0.016], ["N", 0.1715, 0.1691, 0.0141], ["N", 0.3367, 0.4997, 0.0151], ["N", 0.5042, 0.8324, 0.0151], ["N", 0.4923, 0.3261, 0.0139], ["N", 0.6661, 0.6671, 0.0125], ["N", 0.8362, 0.0006, 0.0134], ["N", 0.6662, 0.1689, 0.0147], ["N", 0.8249, 0.4997, 0.0147], ["N", 0.0014, 0.8379, 0.0116], ["N", 0.0004, 0.3348, 0.0117], ["Ga", 0.1676, 0.6665, 0.0561], ["Ga", 0.3329, 0.9997, 0.0567], ["Ga", 0.1675, 0.1662, 0.0556], ["Ga", 0.3341, 0.5, 0.0564], ["Ga", 0.5013, 0.8329, 0.0561], ["Ga", 0.4986, 0.3317, 0.0557], ["Ga", 0.6673, 0.6678, 0.0548], ["Ga", 0.8337, 0.9997, 0.0549], ["Ga", 0.6671, 0.1676, 0.0559], ["Ga", 0.8314, 0.5004, 0.0558], ["Ga", 0.9995, 0.8341, 0.0546], ["Ga", 0.9995, 0.333, 0.0551], ["N", 0.0, 0.5, 0.0693], ["N", 0.1667, 0.8333, 0.0693], ["N", 0.0, 0.0, 0.0693], ["N", 0.1667, 0.3333, 0.0693], ["N", 0.3333, 0.6667, 0.0693], ["N", 0.3333, 0.1667, 0.0693], ["N", 0.5, 0.5, 0.0693], ["N", 0.6667, 0.8333, 0.0693], ["N", 0.5, 0.0, 0.0693], ["N", 0.6667, 0.3333, 0.0693], ["N", 0.8333, 0.6667, 0.0693], ["N", 0.8333, 0.1667, 0.0693], ["Ga", 0.0, 0.5, 0.1113], ["Ga", 0.1667, 0.8333, 0.1113], ["Ga", 0.0, 0.0, 0.1113], ["Ga", 0.1667, 0.3333, 0.1113], ["Ga", 0.3333, 0.6667, 0.1113], ["Ga", 0.3333, 0.1667, 0.1113], ["Ga", 0.5, 0.5, 0.1113], ["Ga", 0.6667, 0.8333, 0.1113], ["Ga", 0.5, 0.0, 0.1113], ["Ga", 0.6667, 0.3333, 0.1113], ["Ga", 0.8333, 0.6667, 0.1113], ["Ga", 0.8333, 0.1667, 0.1113], ["N", 0.1667, 0.6667, 0.125], ["N", 0.3333, 1.0, 0.125], ["N", 0.1667, 0.1667, 0.125], ["N", 0.3333, 0.5, 0.125], ["N", 0.5, 0.8333, 0.125], ["N", 0.5, 0.3333, 0.125], ["N", 0.6667, 0.6667, 0.125], ["N", 0.8333, 1.0, 0.125], ["N", 0.6667, 0.1667, 0.125], ["N", 0.8333, 0.5, 0.125], ["N", 0.0, 0.8333, 0.125], ["N", 1.0, 0.3333, 0.125], ["Ga", 0.1667, 0.6667, 0.1669], ["Ga", 0.3333, 1.0, 0.1669], ["Ga", 0.1667, 0.1667, 0.1669], ["Ga", 0.3333, 0.5, 0.1669], ["Ga", 0.5, 0.8333, 0.1669], ["Ga", 0.5, 0.3333, 0.1669], ["Ga", 0.6667, 0.6667, 0.1669], ["Ga", 0.8333, 1.0, 0.1669], ["Ga", 0.6667, 0.1667, 0.1669], ["Ga", 0.8333, 0.5, 0.1669], ["Ga", 0.0, 0.8333, 0.1669], ["Ga", 1.0, 0.3333, 0.1669], ["N", 0.0, 0.5, 0.1806], ["N", 0.1667, 0.8333, 0.1806], ["N", 0.0, 0.0, 0.1806], ["N", 0.1667, 0.3333, 0.1806], ["N", 0.3333, 0.6667, 0.1806], ["N", 0.3333, 0.1667, 0.1806], ["N", 0.5, 0.5, 0.1806], ["N", 0.6667, 0.8333, 0.1806], ["N", 0.5, 0.0, 0.1806], ["N", 0.6667, 0.3333, 0.1806], ["N", 0.8333, 0.6667, 0.1806], ["N", 0.8333, 0.1667, 0.1806], ["Ga", 0.0, 0.5, 0.2225], ["Ga", 0.1667, 0.8333, 0.2225], ["Ga", 0.0, 0.0, 0.2225], ["Ga", 0.1667, 0.3333, 0.2225], ["Ga", 0.3333, 0.6667, 0.2225], ["Ga", 0.3333, 0.1667, 0.2225], ["Ga", 0.5, 0.5, 0.2225], ["Ga", 0.6667, 0.8333, 0.2225], ["Ga", 0.5, 0.0, 0.2225], ["Ga", 0.6667, 0.3333, 0.2225], ["Ga", 0.8333, 0.6667, 0.2225], ["Ga", 0.8333, 0.1667, 0.2225], ["N", 0.1667, 0.6667, 0.2362], ["N", 0.3333, 1.0, 0.2362], ["N", 0.1667, 0.1667, 0.2362], ["N", 0.3333, 0.5, 0.2362], ["N", 0.5, 0.8333, 0.2362], ["N", 0.5, 0.3333, 0.2362], ["N", 0.6667, 0.6667, 0.2362], ["N", 0.8333, 1.0, 0.2362], ["N", 0.6667, 0.1667, 0.2362], ["N", 0.8333, 0.5, 0.2362], ["N", 0.0, 0.8333, 0.2362], ["N", 1.0, 0.3333, 0.2362], ["H", 0.3333, 1.0, 0.2581], ["H", 0.1667, 0.1667, 0.2581], ["H", 0.3333, 0.5, 0.2581], ["H", 0.5, 0.8333, 0.2581], ["H", 0.6667, 0.6667, 0.2581], ["H", 0.6667, 0.1667, 0.2581], ["H", 0.8333, 0.5, 0.2581], ["H", 0.0, 0.8333, 0.2581], ["H", 1.0, 0.3333, 0.2581], ["Si", 0.0611, 0.665, 0.9419], ["O", 0.1824, 0.8225, 0.7327], ["O", 0.3432, 0.7088, 0.7432], ["O", 0.0939, 0.64, 0.855], ["O", 0.3668, 0.6441, 0.9634], ["O", 0.8197, 0.7279, 0.9609], ["Si", 0.0732, 0.1349, 0.8092], ["Si", 0.6008, 0.7818, 0.6677], ["O", 0.2061, 0.226, 0.9151], ["Si", 0.5042, 0.3679, 0.8468], ["Si", 0.6021, 0.0662, 0.7558], ["O", 0.3162, 0.7803, 0.6933], ["O", 0.0588, 0.0617, 0.7787], ["O", 0.4311, 0.4512, 0.659], ["O", 0.109, 0.5705, 0.924], ["O", 0.4655, 0.7301, 0.7918], ["O", 0.8675, 0.4716, 0.7639], ["Si", 0.9172, 0.6265, 0.78], ["Si", 0.7808, 0.0536, 0.8398], ["O", 0.0373, 0.1034, 0.9625], ["Si", 0.3302, 0.9657, 0.9506], ["O", 0.1585, 0.0986, 0.8323], ["Si", 0.4732, 0.9405, 0.9003], ["Si", 0.137, 0.1281, 0.7483], ["Si", 0.0388, 0.827, 0.7281], ["O", 0.8845, 0.7233, 0.6429], ["O", 0.0088, 0.0088, 0.8807], ["Si", 0.401, 0.8701, 0.666], ["O", 0.3766, 0.3327, 0.8688], ["O", 0.4696, 0.2828, 0.9157], ["O", 0.9519, 0.7644, 0.6985], ["Ho", 0.4849, 0.0297, 0.8275], ["O", 0.521, 0.4624, 0.8191], ["O", 0.0976, 0.2378, 0.7342], ["O", 0.031, 0.3978, 0.8803], ["Si", 0.4448, 0.1547, 0.6538], ["O", 0.1311, 0.3302, 0.6389], ["Si", 0.1102, 0.2302, 0.9407], ["O", 0.2178, 0.4481, 0.6947], ["O", 0.0443, 0.4229, 0.827], ["O", 0.4812, 0.6621, 0.6884], ["O", 0.2836, 0.8651, 0.8264], ["O", 0.6985, 0.563, 0.6819], ["O", 0.6148, 0.0168, 0.9191], ["O", 0.4882, 0.4796, 0.9576], ["O", 0.7906, 0.5776, 0.8023], ["O", 0.9876, 0.3905, 0.7229], ["Si", 0.0905, 0.3928, 0.7968], ["Si", 0.6287, 0.854, 0.7921], ["Si", 0.8527, 0.9411, 0.8929], ["O", 0.4305, 0.7835, 0.8915], ["O", 0.3309, 0.7933, 0.6356], ["O", 0.5531, 0.1604, 0.629], ["Si", 0.8851, 0.3431, 0.7504], ["O", 0.3759, 0.5376, 0.9125], ["Ho", 0.6991, 0.6599, 0.8361], ["O", 0.5015, 0.2311, 0.8327], ["O", 0.0863, 0.9917, 0.7286], ["O", 0.389, 0.5024, 0.7599], ["O", 0.2299, 0.3684, 0.9606], ["O", 0.2623, 0.0727, 0.8807], ["O", 0.4182, 0.4114, 0.7113], ["O", 0.5644, 0.9079, 0.6683], ["O", 0.183, 0.8107, 0.9596], ["Si", 0.4148, 0.6337, 0.8821], ["O", 0.5616, 0.1261, 0.7838], ["O", 0.8514, 0.1876, 0.6374], ["Si", 0.1186, 0.5081, 0.8557], ["O", 0.9671, 0.5711, 0.9679], ["O", 0.567, 0.4084, 0.7542], ["O", 0.6919, 0.5317, 0.9219], ["O", 0.3429, 0.9393, 0.9173], ["Ho", 0.6262, 0.3606, 0.7915], ["O", 0.2993, 0.0864, 0.9618], ["Si", 0.9935, 0.4093, 0.9132], ["O", 0.9924, 0.0499, 0.6408], ["Si", 0.3266, 0.2264, 0.8958], ["O", 0.787, 0.1503, 0.962], ["O", 0.9528, 0.3031, 0.7772], ["O", 0.2807, 0.5573, 0.8607], ["Si", 0.8197, 0.6895, 0.9277], ["O", 0.6401, 0.9549, 0.82], ["O", 0.3921, 0.0105, 0.6704], ["Si", 0.3646, 0.5191, 0.9465], ["O", 0.6566, 0.9574, 0.7649], ["O", 0.022, 0.3008, 0.9307], ["O", 0.7279, 0.7956, 0.8004], ["O", 0.3043, 0.2244, 0.7534], ["O", 0.5481, 0.649, 0.8664], ["O", 0.7597, 0.1818, 0.8479], ["Si", 0.3289, 0.8277, 0.7264], ["O", 0.5817, 0.7321, 0.6343], ["Si", 0.7259, 0.0149, 0.9419], ["Si", 0.1227, 0.0018, 0.8605], ["O", 0.6282, 0.4638, 0.6293], ["O", 0.0542, 0.6934, 0.8004], ["O", 0.9852, 0.2066, 0.6846], ["O", 0.922, 0.0937, 0.8225], ["O", 0.6574, 0.4447, 0.8626], ["O", 0.1984, 0.5406, 0.783], ["O", 0.8481, 0.0296, 0.9194], ["O", 0.939, 0.7362, 0.7548], ["Si", 0.8283, 0.7218, 0.6749], ["O", 0.7559, 0.8205, 0.6784], ["O", 0.6242, 0.3382, 0.9625], ["O", 0.4596, 0.9688, 0.9661], ["O", 0.0532, 0.8425, 0.8483], ["O", 0.5094, 0.0491, 0.8744], ["O", 0.9741, 0.7096, 0.9209], ["Si", 0.4201, 0.3869, 0.7453], ["O", 0.4665, 0.9794, 0.7347], ["O", 0.1638, 0.3008, 0.803], ["O", 0.7628, 0.945, 0.8656], ["O", 0.7344, 0.2087, 0.7422], ["O", 0.3179, 0.1596, 0.6383], ["O", 0.8342, 0.3692, 0.9136], ["Ho", 0.6896, 0.2745, 0.8801], ["Si", 0.3528, 0.62, 0.7693], ["Si", 0.5704, 0.404, 0.9393], ["O", 0.7983, 0.7822, 0.9032], ["Si", 0.9901, 0.1906, 0.6501], ["O", 0.6679, 0.8725, 0.9598], ["Si", 0.5757, 0.443, 0.6628], ["Si", 0.0739, 0.3215, 0.7083], ["O", 0.5367, 0.2894, 0.6741], ["Si", 0.1234, 0.7595, 0.8314], ["Si", 0.3789, 0.4943, 0.6883]]}, "structure_after_r2scan": {"lattice_angstrom": [[9.567, 5.524, 0.0], [-9.567, 5.524, 0.0], [0.0, 0.0, 46.69]], "sites_fractional": [["Ga", 0.9981, 0.4956, 0.5944], ["Ga", 0.1709, 0.8347, 0.597], ["Ga", 0.9998, 0.0065, 0.6035], ["Ga", 0.1715, 0.3389, 0.6016], ["Ga", 0.3452, 0.6863, 0.6045], ["Ga", 0.3264, 0.1669, 0.5996], ["Ga", 0.5143, 0.5017, 0.6019], ["Ga", 0.6632, 0.8269, 0.6008], ["Ga", 0.5108, 0.0192, 0.5991], ["Ga", 0.6517, 0.3256, 0.6024], ["Ga", 0.8353, 0.6688, 0.6055], ["Ga", 0.8336, 0.1675, 0.5991], ["N", 0.168, 0.6653, 0.5877], ["N", 0.334, 0.0008, 0.5865], ["N", 0.1636, 0.1695, 0.5866], ["N", 0.3439, 0.5122, 0.5912], ["N", 0.5057, 0.8459, 0.5874], ["N", 0.4919, 0.3286, 0.5851], ["N", 0.6752, 0.6675, 0.5867], ["N", 0.8295, 0.995, 0.5874], ["N", 0.6776, 0.177, 0.5841], ["N", 0.8317, 0.4998, 0.5896], ["N", 0.0036, 0.8378, 0.5892], ["N", 0.0049, 0.3352, 0.5853], ["Ga", 0.1684, 0.6669, 0.5446], ["Ga", 0.3344, 0.0014, 0.5447], ["Ga", 0.1659, 0.1667, 0.5455], ["Ga", 0.3354, 0.5018, 0.5472], ["Ga", 0.5015, 0.8354, 0.5457], ["Ga", 0.499, 0.3328, 0.5447], ["Ga", 0.668, 0.6666, 0.5456], ["Ga", 0.8325, 0.9986, 0.5459], ["Ga", 0.6685, 0.1685, 0.5441], ["Ga", 0.8304, 0.4999, 0.5461], ["Ga", 0.9987, 0.8343, 0.5463], ["Ga", 0.0004, 0.3318, 0.5442], ["N", 0.0, 0.5, 0.5316], ["N", 0.1667, 0.8333, 0.5316], ["N", 0.0, 0.0, 0.5316], ["N", 0.1667, 0.3333, 0.5316], ["N", 0.3333, 0.6667, 0.5316], ["N", 0.3333, 0.1667, 0.5316], ["N", 0.5, 0.5, 0.5316], ["N", 0.6667, 0.8333, 0.5316], ["N", 0.5, 0.0, 0.5316], ["N", 0.6667, 0.3333, 0.5316], ["N", 0.8333, 0.6667, 0.5316], ["N", 0.8333, 0.1667, 0.5316], ["Ga", 0.0, 0.5, 0.4897], ["Ga", 0.1667, 0.8333, 0.4897], ["Ga", 0.0, 0.0, 0.4897], ["Ga", 0.1667, 0.3333, 0.4897], ["Ga", 0.3333, 0.6667, 0.4897], ["Ga", 0.3333, 0.1667, 0.4897], ["Ga", 0.5, 0.5, 0.4897], ["Ga", 0.6667, 0.8333, 0.4897], ["Ga", 0.5, 0.0, 0.4897], ["Ga", 0.6667, 0.3333, 0.4897], ["Ga", 0.8333, 0.6667, 0.4897], ["Ga", 0.8333, 0.1667, 0.4897], ["N", 0.1667, 0.6667, 0.476], ["N", 0.3333, 1.0, 0.476], ["N", 0.1667, 0.1667, 0.476], ["N", 0.3333, 0.5, 0.476], ["N", 0.5, 0.8333, 0.476], ["N", 0.5, 0.3333, 0.476], ["N", 0.6667, 0.6667, 0.476], ["N", 0.8333, 1.0, 0.476], ["N", 0.6667, 0.1667, 0.476], ["N", 0.8333, 0.5, 0.476], ["N", 0.0, 0.8333, 0.476], ["N", 1.0, 0.3333, 0.476], ["Ga", 0.1667, 0.6667, 0.4341], ["Ga", 0.3333, 1.0, 0.4341], ["Ga", 0.1667, 0.1667, 0.4341], ["Ga", 0.3333, 0.5, 0.4341], ["Ga", 0.5, 0.8333, 0.4341], ["Ga", 0.5, 0.3333, 0.4341], ["Ga", 0.6667, 0.6667, 0.4341], ["Ga", 0.8333, 1.0, 0.4341], ["Ga", 0.6667, 0.1667, 0.4341], ["Ga", 0.8333, 0.5, 0.4341], ["Ga", 0.0, 0.8333, 0.4341], ["Ga", 1.0, 0.3333, 0.4341], ["N", 0.0, 0.5, 0.4203], ["N", 0.1667, 0.8333, 0.4203], ["N", 0.0, 0.0, 0.4203], ["N", 0.1667, 0.3333, 0.4203], ["N", 0.3333, 0.6667, 0.4203], ["N", 0.3333, 0.1667, 0.4203], ["N", 0.5, 0.5, 0.4203], ["N", 0.6667, 0.8333, 0.4203], ["N", 0.5, 0.0, 0.4203], ["N", 0.6667, 0.3333, 0.4203], ["N", 0.8333, 0.6667, 0.4203], ["N", 0.8333, 0.1667, 0.4203], ["Ga", 0.0, 0.5, 0.3784], ["Ga", 0.1667, 0.8333, 0.3784], ["Ga", 0.0, 0.0, 0.3784], ["Ga", 0.1667, 0.3333, 0.3784], ["Ga", 0.3333, 0.6667, 0.3784], ["Ga", 0.3333, 0.1667, 0.3784], ["Ga", 0.5, 0.5, 0.3784], ["Ga", 0.6667, 0.8333, 0.3784], ["Ga", 0.5, 0.0, 0.3784], ["Ga", 0.6667, 0.3333, 0.3784], ["Ga", 0.8333, 0.6667, 0.3784], ["Ga", 0.8333, 0.1667, 0.3784], ["N", 0.1667, 0.6667, 0.3647], ["N", 0.3333, 1.0, 0.3647], ["N", 0.1667, 0.1667, 0.3647], ["N", 0.3333, 0.5, 0.3647], ["N", 0.5, 0.8333, 0.3647], ["N", 0.5, 0.3333, 0.3647], ["N", 0.6667, 0.6667, 0.3647], ["N", 0.8333, 1.0, 0.3647], ["N", 0.6667, 0.1667, 0.3647], ["N", 0.8333, 0.5, 0.3647], ["N", 0.0, 0.8333, 0.3647], ["N", 1.0, 0.3333, 0.3647], ["H", 0.3333, 1.0, 0.3429], ["H", 0.1667, 0.1667, 0.3429], ["H", 0.3333, 0.5, 0.3429], ["H", 0.5, 0.8333, 0.3429], ["H", 0.6667, 0.6667, 0.3429], ["H", 0.6667, 0.1667, 0.3429], ["H", 0.8333, 0.5, 0.3429], ["H", 0.0, 0.8333, 0.3429], ["H", 1.0, 0.3333, 0.3429], ["Ga", 0.9926, 0.502, 0.0014], ["Ga", 0.1639, 0.827, 0.0021], ["Ga", 0.0026, 0.0103, 0.998], ["Ga", 0.1707, 0.3352, 0.0019], ["Ga", 0.3391, 0.6678, 0.001], ["Ga", 0.3278, 0.1538, 0.9993], ["Ga", 0.4994, 0.4958, 0.0019], ["Ga", 0.6663, 0.8355, 0.9976], ["Ga", 0.4986, 0.997, 0.0031], ["Ga", 0.6606, 0.3308, 0.9998], ["Ga", 0.8316, 0.6675, 0.9974], ["Ga", 0.8268, 0.1628, 0.9994], ["N", 0.1682, 0.6629, 0.0141], ["N", 0.3278, 0.9931, 0.0159], ["N", 0.1702, 0.1685, 0.0141], ["N", 0.3353, 0.4991, 0.015], ["N", 0.5024, 0.8317, 0.015], ["N", 0.491, 0.3258, 0.0137], ["N", 0.6636, 0.6664, 0.0125], ["N", 0.834, 0.9995, 0.0134], ["N", 0.6637, 0.1682, 0.0145], ["N", 0.8234, 0.499, 0.0145], ["N", 0.9996, 0.8368, 0.0116], ["N", 0.9988, 0.3338, 0.0117], ["Ga", 0.1676, 0.6665, 0.0559], ["Ga", 0.3327, 0.9996, 0.0566], ["Ga", 0.1674, 0.1662, 0.0556], ["Ga", 0.334, 0.5001, 0.0563], ["Ga", 0.501, 0.833, 0.0559], ["Ga", 0.4985, 0.3317, 0.0555], ["Ga", 0.6667, 0.6676, 0.0548], ["Ga", 0.8332, 0.9994, 0.0549], ["Ga", 0.6665, 0.1675, 0.0558], ["Ga", 0.8309, 0.5001, 0.0557], ["Ga", 0.9992, 0.8342, 0.0546], ["Ga", 0.9993, 0.333, 0.055], ["N", 0.0, 0.5, 0.0693], ["N", 0.1667, 0.8333, 0.0693], ["N", 0.0, 0.0, 0.0693], ["N", 0.1667, 0.3333, 0.0693], ["N", 0.3333, 0.6667, 0.0693], ["N", 0.3333, 0.1667, 0.0693], ["N", 0.5, 0.5, 0.0693], ["N", 0.6667, 0.8333, 0.0693], ["N", 0.5, 0.0, 0.0693], ["N", 0.6667, 0.3333, 0.0693], ["N", 0.8333, 0.6667, 0.0693], ["N", 0.8333, 0.1667, 0.0693], ["Ga", 0.0, 0.5, 0.1113], ["Ga", 0.1667, 0.8333, 0.1113], ["Ga", 0.0, 0.0, 0.1113], ["Ga", 0.1667, 0.3333, 0.1113], ["Ga", 0.3333, 0.6667, 0.1113], ["Ga", 0.3333, 0.1667, 0.1113], ["Ga", 0.5, 0.5, 0.1113], ["Ga", 0.6667, 0.8333, 0.1113], ["Ga", 0.5, 0.0, 0.1113], ["Ga", 0.6667, 0.3333, 0.1113], ["Ga", 0.8333, 0.6667, 0.1113], ["Ga", 0.8333, 0.1667, 0.1113], ["N", 0.1667, 0.6667, 0.125], ["N", 0.3333, 1.0, 0.125], ["N", 0.1667, 0.1667, 0.125], ["N", 0.3333, 0.5, 0.125], ["N", 0.5, 0.8333, 0.125], ["N", 0.5, 0.3333, 0.125], ["N", 0.6667, 0.6667, 0.125], ["N", 0.8333, 1.0, 0.125], ["N", 0.6667, 0.1667, 0.125], ["N", 0.8333, 0.5, 0.125], ["N", 0.0, 0.8333, 0.125], ["N", 1.0, 0.3333, 0.125], ["Ga", 0.1667, 0.6667, 0.1669], ["Ga", 0.3333, 1.0, 0.1669], ["Ga", 0.1667, 0.1667, 0.1669], ["Ga", 0.3333, 0.5, 0.1669], ["Ga", 0.5, 0.8333, 0.1669], ["Ga", 0.5, 0.3333, 0.1669], ["Ga", 0.6667, 0.6667, 0.1669], ["Ga", 0.8333, 1.0, 0.1669], ["Ga", 0.6667, 0.1667, 0.1669], ["Ga", 0.8333, 0.5, 0.1669], ["Ga", 0.0, 0.8333, 0.1669], ["Ga", 1.0, 0.3333, 0.1669], ["N", 0.0, 0.5, 0.1806], ["N", 0.1667, 0.8333, 0.1806], ["N", 0.0, 0.0, 0.1806], ["N", 0.1667, 0.3333, 0.1806], ["N", 0.3333, 0.6667, 0.1806], ["N", 0.3333, 0.1667, 0.1806], ["N", 0.5, 0.5, 0.1806], ["N", 0.6667, 0.8333, 0.1806], ["N", 0.5, 0.0, 0.1806], ["N", 0.6667, 0.3333, 0.1806], ["N", 0.8333, 0.6667, 0.1806], ["N", 0.8333, 0.1667, 0.1806], ["Ga", 0.0, 0.5, 0.2225], ["Ga", 0.1667, 0.8333, 0.2225], ["Ga", 0.0, 0.0, 0.2225], ["Ga", 0.1667, 0.3333, 0.2225], ["Ga", 0.3333, 0.6667, 0.2225], ["Ga", 0.3333, 0.1667, 0.2225], ["Ga", 0.5, 0.5, 0.2225], ["Ga", 0.6667, 0.8333, 0.2225], ["Ga", 0.5, 0.0, 0.2225], ["Ga", 0.6667, 0.3333, 0.2225], ["Ga", 0.8333, 0.6667, 0.2225], ["Ga", 0.8333, 0.1667, 0.2225], ["N", 0.1667, 0.6667, 0.2362], ["N", 0.3333, 1.0, 0.2362], ["N", 0.1667, 0.1667, 0.2362], ["N", 0.3333, 0.5, 0.2362], ["N", 0.5, 0.8333, 0.2362], ["N", 0.5, 0.3333, 0.2362], ["N", 0.6667, 0.6667, 0.2362], ["N", 0.8333, 1.0, 0.2362], ["N", 0.6667, 0.1667, 0.2362], ["N", 0.8333, 0.5, 0.2362], ["N", 0.0, 0.8333, 0.2362], ["N", 1.0, 0.3333, 0.2362], ["H", 0.3333, 1.0, 0.2581], ["H", 0.1667, 0.1667, 0.2581], ["H", 0.3333, 0.5, 0.2581], ["H", 0.5, 0.8333, 0.2581], ["H", 0.6667, 0.6667, 0.2581], ["H", 0.6667, 0.1667, 0.2581], ["H", 0.8333, 0.5, 0.2581], ["H", 0.0, 0.8333, 0.2581], ["H", 1.0, 0.3333, 0.2581], ["Si", 0.0556, 0.6603, 0.9414], ["O", 0.1798, 0.816, 0.7332], ["O", 0.3417, 0.7038, 0.7438], ["O", 0.0885, 0.6354, 0.8567], ["O", 0.362, 0.6394, 0.963], ["O", 0.812, 0.719, 0.961], ["Si", 0.0619, 0.1287, 0.81], ["Si", 0.5991, 0.775, 0.6684], ["O", 0.1983, 0.2205, 0.9152], ["Si", 0.4932, 0.3583, 0.8466], ["Si", 0.5981, 0.0604, 0.7566], ["O", 0.3144, 0.7749, 0.6939], ["O", 0.0459, 0.0575, 0.7791], ["O", 0.4295, 0.4444, 0.66], ["O", 0.1063, 0.5689, 0.9233], ["O", 0.4582, 0.7262, 0.7931], ["O", 0.8613, 0.4634, 0.7648], ["Si", 0.9107, 0.6184, 0.7806], ["Si", 0.7718, 0.0526, 0.8409], ["O", 0.0319, 0.0987, 0.9625], ["Si", 0.3239, 0.9607, 0.9504], ["O", 0.1455, 0.0869, 0.8323], ["Si", 0.4678, 0.936, 0.9003], ["Si", 0.1292, 0.1217, 0.7492], ["Si", 0.0364, 0.8207, 0.7289], ["O", 0.8825, 0.7185, 0.6432], ["O", 0.9985, 0.0027, 0.8809], ["Si", 0.3999, 0.8638, 0.6666], ["O", 0.3668, 0.3255, 0.8687], ["O", 0.4623, 0.2773, 0.9154], ["O", 0.9514, 0.7591, 0.6989], ["Ho", 0.4726, 0.0232, 0.8274], ["O", 0.5164, 0.4581, 0.8195], ["O", 0.0901, 0.2291, 0.7341], ["O", 0.0403, 0.3931, 0.8809], ["Si", 0.4443, 0.149, 0.6542], ["O", 0.1284, 0.3263, 0.639], ["Si", 0.1044, 0.2263, 0.9409], ["O", 0.2144, 0.4415, 0.6952], ["O", 0.0407, 0.4236, 0.8275], ["O", 0.479, 0.6548, 0.6889], ["O", 0.2725, 0.8608, 0.8271], ["O", 0.6985, 0.5567, 0.6822], ["O", 0.6099, 0.02, 0.919], ["O", 0.4838, 0.4757, 0.9571], ["O", 0.7821, 0.5707, 0.8023], ["O", 0.9831, 0.3851, 0.7235], ["Si", 0.0858, 0.3886, 0.7976], ["Si", 0.6215, 0.8498, 0.7938], ["Si", 0.8434, 0.937, 0.8934], ["O", 0.4308, 0.7796, 0.8927], ["O", 0.3306, 0.7868, 0.6362], ["O", 0.5527, 0.1561, 0.6292], ["Si", 0.8807, 0.3365, 0.7511], ["O", 0.3677, 0.5301, 0.9121], ["Ho", 0.6927, 0.6501, 0.8363], ["O", 0.4841, 0.2209, 0.8315], ["O", 0.0831, 0.9851, 0.7298], ["O", 0.3883, 0.4998, 0.7609], ["O", 0.226, 0.3644, 0.9606], ["O", 0.2518, 0.0652, 0.8809], ["O", 0.4136, 0.4038, 0.7126], ["O", 0.5631, 0.9013, 0.669], ["O", 0.1756, 0.8071, 0.9593], ["Si", 0.4125, 0.6301, 0.8822], ["O", 0.5563, 0.1205, 0.7843], ["O", 0.8488, 0.1846, 0.6374], ["Si", 0.1181, 0.5063, 0.8562], ["O", 0.9635, 0.5632, 0.9672], ["O", 0.5603, 0.3982, 0.7557], ["O", 0.686, 0.5261, 0.921], ["O", 0.3369, 0.9343, 0.9171], ["Ho", 0.6209, 0.353, 0.7928], ["O", 0.2963, 0.0836, 0.9616], ["Si", 0.9926, 0.4062, 0.9128], ["O", 0.9893, 0.0466, 0.6407], ["Si", 0.3175, 0.2196, 0.8957], ["O", 0.7787, 0.1464, 0.9623], ["O", 0.949, 0.2975, 0.7778], ["O", 0.2826, 0.5619, 0.8596], ["Si", 0.813, 0.684, 0.9276], ["O", 0.631, 0.9528, 0.8211], ["O", 0.3909, 0.0042, 0.6705], ["Si", 0.3597, 0.5146, 0.9461], ["O", 0.651, 0.951, 0.7661], ["O", 0.0161, 0.2979, 0.9317], ["O", 0.7205, 0.7918, 0.8026], ["O", 0.2956, 0.2195, 0.755], ["O", 0.5466, 0.6439, 0.8672], ["O", 0.753, 0.1829, 0.8486], ["Si", 0.3268, 0.8222, 0.727], ["O", 0.5824, 0.7279, 0.6348], ["Si", 0.7186, 0.0125, 0.9419], ["Si", 0.1112, 0.993, 0.8609], ["O", 0.6259, 0.4574, 0.6299], ["O", 0.045, 0.6835, 0.8018], ["O", 0.9804, 0.2034, 0.6847], ["O", 0.9118, 0.0901, 0.8233], ["O", 0.6464, 0.4292, 0.8623], ["O", 0.1931, 0.5339, 0.7829], ["O", 0.8416, 0.0271, 0.9198], ["O", 0.9357, 0.7282, 0.7553], ["Si", 0.8276, 0.7161, 0.6754], ["O", 0.7539, 0.8133, 0.6791], ["O", 0.6197, 0.3344, 0.962], ["O", 0.4514, 0.9606, 0.966], ["O", 0.04, 0.8324, 0.8492], ["O", 0.5005, 0.0405, 0.8738], ["O", 0.9671, 0.7041, 0.9207], ["Si", 0.4148, 0.3805, 0.7467], ["O", 0.4639, 0.9744, 0.7351], ["O", 0.1567, 0.2951, 0.8045], ["O", 0.7528, 0.9455, 0.8669], ["O", 0.731, 0.2013, 0.7427], ["O", 0.3182, 0.1547, 0.6384], ["O", 0.8339, 0.3673, 0.912], ["Ho", 0.6774, 0.2645, 0.8813], ["Si", 0.3491, 0.6154, 0.7701], ["Si", 0.5648, 0.3996, 0.9388], ["O", 0.7904, 0.7788, 0.9039], ["Si", 0.9872, 0.1873, 0.6504], ["O", 0.6605, 0.8688, 0.9596], ["Si", 0.5744, 0.4368, 0.6635], ["Si", 0.0691, 0.3161, 0.7087], ["O", 0.5357, 0.2831, 0.6745], ["Si", 0.1135, 0.7522, 0.8327], ["Si", 0.3761, 0.4868, 0.6893]]}, "definitions": "The barrier for holes is the channel's valence edge less the insulator's, and that for electrons is the insulator's conduction edge less the channel's. By our own rule, the glass's valence edge passes over one filled level for every 20 anions, which in oxides usually puts it 0.2 to 0.7 eV under the highest, and with nitrogen can put it further. Its conduction edge passes over up to as many empty levels that are spread over fewer than ten atoms.", "run_times": ["r²SCAN and HSE06 on the channel's crystal in our DFT code (4 atoms): 11 s on 16 vCPUs (Intel Xeon).", "melt, quench and vibrations of the glass with PET-MAD, 6 runs (115 atoms): 1,109 to 2,383 s each on 4 vCPUs (AMD EPYC, Intel Xeon).", "r²SCAN relaxation of the glass in our DFT code, 6 runs (115 atoms): 134 to 605 s each on 16 vCPUs (AMD EPYC, Intel Xeon).", "levels of the glass in our DFT code, once with HSE06 and twice with dielectric-dependent PBE0, 6 runs (115 atoms): 195 to 886 s each on 16 vCPUs (AMD EPYC, Intel Xeon).", "melt and quench of the insulator on the channel with PET-MAD, 10 runs (295 atoms): 1,285 to 1,988 s each on 16 vCPUs (AMD EPYC, Intel Xeon).", "r²SCAN relaxation of the stack in our DFT code, 10 runs (385 atoms): 460 to 963 s each on 16 vCPUs (AMD EPYC, Intel Xeon)."]}